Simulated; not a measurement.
{"formula": "Pd5AuAl3", "space_group": "P6_3/mcm", "property": "relaxed structure and formation energy", "method": {"name": "r²SCAN", "program": "dft", "known_error": "On alloys and other crystals with few anions or none in our tests, it missed measured formation enthalpies by 0.05 eV per atom and volumes by 1.5% on average. Its competing phases and elements may have used any of our builds. Put on one zero, their energies agreed within 0.13 meV per atom in nine of ten, but about one magnetic run in fifty ended in another state."}, "notes": ["A learned potential took the relaxation's first steps, and DFT finished it. No distortion of lower symmetry was looked for, except any that an order of spins or orbitals brings, so the crystal may be unstable against one.", "The values with spin–orbit coupling rest on a further run, with no atom moved. All the others leave it out.", "The hull is built from a list of measured and predicted phases of these elements, in the same method. Most of those were relaxed by a learned potential and then loosely by DFT, which in a few left the potential's cell as it was.", "In our tests the cohesive energies of 22 transition metals missed by 0.4 eV per atom on average, and a compound carries its elements' errors in proportion.", "The states at the Fermi level are averaged over about 0.1 eV.", "A label such as Pd1 counts that element's sites, in the structure's order.", "The formation energy is relative to fcc Pd (ferromagnetic in r²SCAN, unlike the real metal; the moments lower that metal by about 10 meV per Pd atom), fcc Au and fcc Al.", "Our list of phases has no other structure of this formula, so none was compared."], "values": {"formation_energy_eV_per_atom": -0.708, "energy_above_hull_meV_per_atom": 63, "cohesive_energy_eV_per_atom": 4.56, "band_gap_eV": 0.0, "states_at_fermi_level_per_eV_per_atom": 0.32, "unenhanced_sommerfeld_coefficient_mJ_per_K2_per_mol_of_atoms": 0.75, "density_g_per_cm3": 10.11, "volume_Å3_per_atom": 14.78, "magnetic_order": "none", "formation_energy_with_spin_orbit_eV_per_atom": -0.709, "band_gap_with_spin_orbit_eV": 0.0, "states_at_fermi_level_with_spin_orbit_per_eV_per_atom": 0.32, "dimensions_of_bonding": 3, "is_polar": false, "nearest_neighbours_Å": {"Pd–Al": 2.43, "Au–Au": 2.75, "Pd–Pd": 2.75}, "neighbours": {"Pd1": "8 Pd (2 at 2.75 and 6 at 2.88 Å) and 6 Al at 2.79 Å", "Pd2": "5 Al (1 at 2.43, 2 at 2.53 and 2 at 2.76 Å), 2 Au at 2.78 Å and 4 Pd at 2.88 Å", "Au": "2 Au at 2.75 Å, 6 Pd at 2.78 Å and 6 Al at 2.96 Å", "Al": "9 Pd at 2.43 to 2.79 Å and 2 Au at 2.96 Å"}, "shortest_distances_of_other_pairs_Å": {"Al–Al": 3.54}, "lowest_mixture_of_other_formulas": [{"formula": "Pd3AuAl2", "space_group": "P2_1/m", "share_of_atoms": 0.667, "formation_energy_eV_per_atom": -0.741, "structure_is_by_analogy": true}, {"formula": "Pd2Al", "space_group": "Pnma", "share_of_atoms": 0.333, "formation_energy_eV_per_atom": -0.828, "structure_is_from": "the Materials Project"}], "energy_above_that_mixture_meV_per_atom": 63}, "structure": {"cell": {"a": 7.477, "c": 5.496}, "sites": [["Pd", "4d", "1/3", "2/3", 0], ["Pd", "6g", 0.3238, 0, 0.25], ["Au", "2b", 0, 0, 0], ["Al", "6g", 0.6491, 0, 0.25]], "relaxed_in": "r²SCAN", "before_relaxation": {"source": "a calculated one from the Alexandria database", "space_group": "P6_3/mcm", "cell": {"a": 7.533, "c": 5.571}, "sites": [["Pd", "4d", "1/3", "2/3", 0], ["Pd", "6g", 0.324, 0, 0.25], ["Au", "2b", 0, 0, 0], ["Al", "6g", 0.6498, 0, 0.25]]}}, "notes_on_the_results": {"notes": ["No lower state came from starting with parallel spins."]}, "run_times": {"relaxation_and_ground_state": ["The learned potential PET-MAD, first guess at the structure, which DFT may not use (18 atoms): 15 s on 4 vCPUs (AMD EPYC).", "r²SCAN single point, 5 runs (18 atoms): from 19 s (175 k-points, spin-polarised, light settings) to 38 s (45 k-points, spin-polarised) on 4 vCPUs (Intel Xeon), summing to 2.4 min.", "r²SCAN relaxation, 2 runs (18 atoms, 4 steps): 10 s (175 k-points) and 13 s (441 k-points) on 16 vCPUs (Intel Xeon).", "r²SCAN single point with band energies (18 atoms, 189 k-points, bands at 96 k-points): 25 s on 16 vCPUs (Intel Xeon).", "r²SCAN single point with density of states (18 atoms, 96 k-points, 768-point k-mesh for the density of states): 18 s on 16 vCPUs (AMD EPYC).", "r²SCAN+SOC single point with density of states (18 atoms, 96 k-points, 768-point k-mesh for the density of states): 65 s on 16 vCPUs (Intel Xeon).", "Together these used 46 vCPU-minutes."]}}